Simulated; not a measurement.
{"formula": "SrVO3", "space_group": "P2_1/m", "property": "Bader charges", "method": {"name": "r²SCAN+U (U = 1 eV on V), with Bader's analysis of the density", "program": "our DFT code", "known_error": "In our tests on over 100 crystals, our DFT code's and VASP's mean charges of an element differed by 0.01 e in the median, and by about 0.3 e at most, in perchlorates, where our DFT code's match a calculation with all the electrons."}, "notes": ["A Bader charge is not an oxidation state: in a salt it's usually smaller, and in an alloy it also counts how the atoms share the space.", "Our own script averages the atoms' charges, and gives any maximum of the density on a bond between two like atoms of a non-metal or metalloid to those atoms.", "The remaining notes are on the crystal's structure and ground state.", "r²SCAN+U can choose the wrong magnetic order, or give one to a crystal that really has none.", "A U can give moments to a compound with one d electron that really has none, as it does the metal SrVO₃, and VO₂, whose ions really pair."], "caution": "The crystal's structure or ground state is in some doubt; see the notes after the results.", "structure": {"cell": {"a": 5.842, "b": 4.006, "c": 6.907, "beta": 110.38}, "sites": [["Sr", "2e", 0.0145, 0.25, 0.2623], ["V", "2e", 0.4976, 0.25, 0.8392], ["O", "2e", 0.2082, 0.25, 0.6437], ["O", "2e", 0.5169, 0.25, 0.1178], ["O", "2e", 0.7943, 0.25, 0.8355]], "relaxed_in": "r²SCAN+U (U = 1 eV on V)", "starting_structure": "a calculated one from the Open Quantum Materials Database"}, "values": {"mean_charges_e": {"Sr": 1.65, "V": 2.11, "O": -1.26}, "mean_basin_volumes_Å3": {"Sr": 17.2, "V": 8.2, "O": 16.6}}, "ground_state": {"method": "r²SCAN+U", "program": "our DFT code", "energy_above_hull_meV_per_atom": 24, "magnetic_order": "ferromagnetic", "kind_of_order_is_decided_in_this_method": false}, "notes_on_the_results": {"notes": ["The remaining notes are on the crystal's structure and ground state.", "The crystal lies 24 meV per atom above another structure of this formula, one built by analogy with a form of CaVO₃, in space group Cmmm.", "Another structure of this formula, a measured one (COD 1512117) in space group Pm-3m, lies 12 meV per atom below the crystal.", "The magnetic order is undecided, since the lowest states are too close to rank with confidence.", "The gap depends on the order: in r²SCAN+U and on the same k-points, another state, with opposed spins and no net moment, has a gap that is 0.08 eV wider."]}, "run_times": {"this_property": ["Our DFT code, r²SCAN+U single point with Bader charges (10 atoms, 280 k-points, spin-polarised): 15 s on 16 vCPUs (AMD EPYC)."]}}